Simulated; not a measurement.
{"formula": "Ba3Si2As4", "space_group": "C2/c", "property": "point defect", "of": {"defect": "N on As's site", "site": ["As", "8f", 0.2455, 0.198, 0.2945]}, "method": {"name": "r²SCAN+rVV10 supercell at one k-point, searched from several starting structures in PBEsol, corrected for its size, and set against HSE06's band edges", "program": "VASP 6.6.1, with our DFT code for the band edges and the permittivity, and pydefect 0.10.1 for the correction", "known_error": "This sort of defect wasn't checked systematically, but donors' levels deeper than 0.1 eV were 0.4 eV from measured ones on average, and anion vacancies' 0.6 eV, and localised holes were up to 0.8 eV too deep; formation energies were 0.5 eV off for Schottky and Frenkel pairs, nearly all in halides, and a like calculation of neutral oxygen vacancies was 0.8 eV off."}, "notes": ["Charges from +2 to −2 were calculated, in a supercell of 54 atoms whose images lie 10.9 Å apart. There, at one mean-value k-point, away from Γ, VASP relaxed 19 defect structures with PBEsol, and then, with r²SCAN+rVV10, the best at each charge that the defect held. A relaxation stops, often at its first step in the second functional, once it is predicted to gain under 4 meV more in the first or 8 meV in the second, and that gain is counted. One that runs out of steps may have up to 50 meV left. The size correction (after Kumagai and Oba) uses a static permittivity of 16 to 21 by axis. Of two sites it is on the one that is lowest at a charge of 0, by 0.59 eV in PBEsol. Its other charges were started only there, and on another site its levels may differ.", "N₂ is taken as no richer than at 1000 K and 1 bar, and all else is at 0 K."], "caution": "Some of these results are doubtful; see the notes after them.", "values": {"host_band_gap_eV": 1.32, "stable_charges": [1, 0], "transition_levels": [{"charges": "+1/0", "above_valence_band_eV": 0.13, "below_conduction_band_eV": 1.19}], "formation_energy_with_fermi_level_at_valence_band_top_eV": {"+1": 1.77, "0": 1.9}, "formation_energy_with_fermi_level_in_mid_gap_eV": 1.9, "growth_for_these_energies": {"favours_the_defect": "most", "chemical_potentials_from_elements_at_0_K_eV": {"N": -2.23, "As": -0.44}, "in_equilibrium_with": ["solid Ba₂SiAs₂ (structure by analogy)", "solid Si₃N₄ from the Materials Project", "solid Ba₄SiAs₄ from the Materials Project"]}, "unpaired_electrons": {"+1": 1, "0": 0}}, "structure": {"cell": {"a": 9.566, "b": 17.481, "c": 7.718, "beta": 122.58}, "sites": [["Ba", "4e", 0, 0.0565, 0.25], ["Ba", "4e", 0, 0.5659, 0.25], ["Ba", "4e", 0, 0.8097, 0.25], ["Si", "8f", 0.148, 0.3186, 0.3435], ["As", "8f", 0.2394, 0.4276, 0.2545], ["As", "8f", 0.2455, 0.198, 0.2945]], "relaxed_in": "r²SCAN+rVV10", "starting_structure": "a measured one from the Crystallography Open Database"}, "ground_state": {"method": "r²SCAN+rVV10", "program": "our DFT code", "energy_above_hull_meV_per_atom": 0, "magnetic_order": "none"}, "notes_on_the_results": {"notes": ["Aligned by the mean electrostatic potential, HSE06's valence-band top lies 0.21 eV below r²SCAN+rVV10's, and its conduction-band bottom 0.15 eV above r²SCAN+rVV10's, whose gap is 0.97 eV with the supercell's settings. Unless it is said below, a deep level stays put while those edges move, so its depth changes by that edge's shift.", "At the level (+1/0) the hole is localised on and around one As (one with 4 Ba and 1 Si neighbours), though it is at the point of spreading. Its energy is taken from the orbital that it empties, in the distorted cell with that orbital filled, since r²SCAN would spread it out, and moves with the valence-band top from r²SCAN to HSE06. In our tests holes that spread this far over their neighbours came out 0.2 to 0.3 eV too deep in a cell of the usual size.", "At a charge of 0, it has 2 Si at 1.77 Å, where As had 2 Si at 2.42 Å, and lies 0.8 Å off the site, and one Ba atom has moved 0.9 Å towards the defect's site. At a charge of +1 the defect has the localised hole. 31% of its orbital is on one As, with 21% on another As, 6.5 Å away. The first As's bond to Si, of 2.32 Å, lengthens by 0.03 Å, and its 4 bonds to Ba, of 3.20 to 3.26 Å, change by between −0.01 and +0.06 Å.", "These further numbers aren't settled. The distortion that traps the hole costs 0.14 eV, so that its light would peak at 1.05 eV.", "With the Fermi level at the valence-band top, the formation energy is 2.95 eV at a charge of +2, 4.51 eV at −1 and 5.89 eV at −2. By these runs those charges are never stable, and in a larger cell the defect may not keep them.", "At a charge of +1 the hole is no deeper than so loose a carrier can come out too deep, so it may not be localised at all. An electron that might trap itself beside it wasn't sought. Only the nearest neighbours are listed, so longer bonds may be left out.", "The remaining notes are on the crystal's structure and ground state.", "At its size, the gap in r²SCAN+rVV10 is typically 20 to 40% too narrow, by our tests, and can be under half the real one."]}, "run_times": {"this_property": ["Our DFT code, r²SCAN single point (18 atoms, 3×3×3 k-mesh): 14 s on 4 vCPUs (AMD EPYC).", "Our DFT code, r²SCAN single point (18 atoms, 80 k-points): 10 s on 16 vCPUs (AMD EPYC).", "Our DFT code, r²SCAN single point with band energies, 4 runs (18 atoms, 3×3×3 k-mesh): from 8 s (bands at 15 k-points) to 19 s (bands at 71 k-points) on 16 vCPUs (AMD EPYC), summing to 46 s.", "Our DFT code, r²SCAN single point with band energies (18 atoms, 36 k-points, bands at 4 k-points): 11 s on 4 vCPUs (AMD EPYC 9R45).", "Our DFT code, HSE06 single point with band energies (18 atoms, 36 k-points, bands at 4 k-points): 2.5 min on 32 vCPUs (AMD EPYC).", "Our DFT code, r²SCAN DFPT Γ-point phonons, permittivity and Born charges with their ground state (18 atoms, 48 k-points, further k-points of its own for the field's response): 9 s on one H100 GPU.", "pydefect, finite-size charge corrections, 25 runs: 2 to 4 s each on 4 vCPUs, summing to 63 s.", "Its runs, timed or not, include those on the perfect crystal, and any on an element, but not those behind its hull of competing phases."]}}